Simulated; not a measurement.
{"formula": "InAl3P4", "space_group": "P-43m", "property": "point defect", "of": {"defect": "Sn on In's site"}, "method": {"name": "HSE06 supercell at one k-point, with the atoms relaxed from where r²SCAN left them after a search in PBEsol, and corrected for its size, with r²SCAN's changes of energy in a larger supercell of 96 atoms", "program": "VASP 6.6.1, with our DFT code for the band gap and the permittivities, and pydefect 0.10.1 for the correction", "known_error": "Twenty donors' levels were 0.13 eV from measured ones on average, but the eight deeper than 0.1 eV were 0.3 off and the worst 1.2; those tests had no larger supercell and no relaxation in the hybrid."}, "notes": ["Charges from +1 to −1 were calculated, in a supercell of 48 atoms whose images lie 9.7 Å apart. There, at one mean-value k-point, away from Γ, VASP relaxed seven defect structures with PBEsol, and then, with r²SCAN, the best at each charge that the defect held. A relaxation stops, often at its first step in the second functional, once it is predicted to gain under 4 meV more in the first or 8 meV in the second, and that gain is counted. One that runs out of steps may have up to 50 meV left. The size correction (after Kumagai and Oba) uses a static permittivity of 10.2.", "A DX centre isn't ruled out, since the search has missed that deep state of charge −1 in other such donors. Only the nearest neighbours are listed, so longer bonds may be left out.", "The remaining notes are on the crystal's structure and ground state.", "The gap in r²SCAN is typically 20 to 30% too narrow, by our tests."], "caution": "Some of these results are doubtful; see the notes after them.", "values": {"host_band_gap_eV": 2.41, "stable_charges": [1, 0], "further_charges_may_be_stable": true, "transition_levels": [{"charges": "+1/0", "above_valence_band_eV": 2.33, "below_conduction_band_eV": 0.08, "kind": "shallow donor"}]}, "structure": {"cell": {"a": 5.58}, "sites": [["In", "1a", 0, 0, 0], ["Al", "3c", 0, 0.5, 0.5], ["P", "4e", 0.261, 0.261, 0.261]], "relaxed_in": "r²SCAN", "starting_structure": "an ordered model of a disordered alloy, made by putting other elements into a structure from the Materials Project or the Crystallography Open Database and relaxing it with the learned potential PET-OMat"}, "ground_state": {"method": "r²SCAN", "program": "our DFT code", "energy_above_hull_meV_per_atom": 12, "magnetic_order": "none"}, "notes_on_the_results": {"notes": ["VASP then relaxed the perfect cell and four of the defect's structures in HSE06, on the same lattice. The perfect cell's atoms moved by up to 0.01 Å, which gained 0.00 eV, and the defect's structures were given the same moves beforehand. The valence-band top is the perfect cell's highest level, moved by r²SCAN's step from its k-point to the true top, and the gap of 2.4 eV is HSE06's by our DFT code.", "With r²SCAN, VASP also relaxed the states that are stable or nearly so in a larger supercell, of 96 atoms whose images lie 13.7 Å apart, and corrected them likewise. That changed their energies by 0.00 eV at +1 and −0.08 eV at 0. HSE06 wasn't run in that cell, and its energies at those charges are given the same changes.", "As the Fermi level rises through the gap, the defect's charge goes from +1 to 0. (+1/0) is shallow: no deeper state of its electron was found, and a hydrogen-like model with a calculated band mass of 0.6 free-electron masses binds it by roughly 0.078 eV. No negative state was found to be stable in the gap (but no starting structure put a second electron into the first one's distortion).", "Counting from the valence-band top, the study from r²SCAN's energies, in the same gap, has (+1/0) at 2.16 eV. That study's energy at a charge of 0 isn't plain r²SCAN's, whose self-interaction tends to spread a carrier. The trapped electron's energy is taken from its orbital, as calculated in the same structure without that carrier. Not all of that study's levels are settled.", "At a charge of +1, it has 4 P at 2.51 Å, where In had 4 P at 2.52 Å.", "The defect's own relaxation in HSE06 gained 0.00 eV at +1 and 0.07 eV at 0.", "These further numbers aren't settled. A state at a charge of −1 isn't counted, since a carrier is held only weakly or loosely, and a distortion that wasn't calculated might trap it. If it is counted, then by HSE06's own states, at +1, 0 and −1, the uncounted state at a charge of −1 misses being stable by 0.35 eV. The energy of so spread an electron depends on the cell. At its one k-point, the perfect crystal's lowest empty level lies 0.47 eV above the conduction-band bottom, and the electron gains up to 0.13 eV by exchange with itself.", "A shallow level's depth isn't the hybrid's own, since the model takes its mass and permittivity from the study in r²SCAN. HSE06 often makes so wide a gap too narrow, by a few tenths of an eV or, in the widest, by over 2 eV, so levels may lie further from one edge or both than is given, and one just inside the true gap may be missed."]}, "run_times": {"this_property": ["Our DFT code, r²SCAN single point (8 atoms, 54 k-points): 6 s on 4 vCPUs (AMD EPYC).", "Our DFT code, HSE06 single point (8 atoms, 54 k-points): 10 s on 16 vCPUs (AMD EPYC).", "Our DFT code, r²SCAN single point with band energies (8 atoms, 108 k-points, bands at 4 k-points): 5 s on 4 vCPUs (AMD EPYC).", "Our DFT code, r²SCAN DFPT Γ-point phonons, permittivity and Born charges with their ground state (8 atoms, 5×5×5 k-mesh, 5×5×5 k-mesh for the density and further k-points of its own for the field's response): 13 s on 16 vCPUs (AMD EPYC).", "pydefect, finite-size charge corrections, 14 runs: 2 to 3 s each on 4 vCPUs, summing to 36 s.", "Its runs, timed or not, include those on the perfect crystal, and the semilocal search for the defect's structures."]}}